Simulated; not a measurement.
{"formula": "Ca2Sb2O7", "space_group": "Imma", "property": "electric field gradients and quadrupole couplings", "method": {"name": "r²SCAN", "program": "dft", "known_error": "In our tests on 74 crystals, 83 quadrupole couplings of various elements lay typically 10% from the measured ones, and within 25% four times in five, though small ones can be far off."}, "notes": ["The gradients are for atoms at rest. Vzz is the tensor's principal value of largest size. A coupling is the size of eQVzz/h, for the isotope's tabulated quadrupole moment Q (Stone, IAEA, INDC(NDS)-0833, 2021). A site's number counts its element's sites in the structure's order.", "Spin–orbit coupling is left out, which can move the gradients at and beside Sb. In our tests it moved some heavy elements' by next to nothing, and Bi's in Bi₂Se₃ by over half.", "The remaining notes are on the crystal's structure and ground state.", "The gap in r²SCAN is typically 20 to 30% too narrow, by our tests."], "caution": "Some of these results are doubtful; see the notes after them.", "values": {"sites": {"Ca1": {"Vzz_1e21_V_per_m2": -5.8, "asymmetry": 0.82, "isotope": "43Ca", "quadrupole_coupling_size_MHz": 5.73, "highest_NQR_line_MHz": 1.14}, "Ca2": {"Vzz_1e21_V_per_m2": 4.7, "asymmetry": 0.21, "isotope": "43Ca", "quadrupole_coupling_size_MHz": 4.64, "highest_NQR_line_MHz": 0.989}, "Sb1": {"Vzz_1e21_V_per_m2": -14.0, "asymmetry": 0.29, "Vzz_axis": "towards a neighbouring O", "isotope": "121Sb", "quadrupole_coupling_size_MHz": 184, "highest_NQR_line_MHz": 54.2}, "Sb2": {"Vzz_1e21_V_per_m2": 3.41, "asymmetry": 0.42, "Vzz_axis": "towards a neighbouring O", "isotope": "121Sb", "quadrupole_coupling_size_MHz": 44.8, "highest_NQR_line_MHz": 13.0}, "O1": {"Vzz_1e21_V_per_m2": 9.37, "asymmetry": 0.5, "isotope": "17O", "quadrupole_coupling_size_MHz": 5.8, "highest_NQR_line_MHz": 1.67}, "O2": {"Vzz_1e21_V_per_m2": 10.2, "asymmetry": 0.04, "isotope": "17O", "quadrupole_coupling_size_MHz": 6.29, "highest_NQR_line_MHz": 1.89}, "O3": {"Vzz_1e21_V_per_m2": 9.38, "asymmetry": 0.82, "isotope": "17O", "quadrupole_coupling_size_MHz": 5.8, "highest_NQR_line_MHz": 1.58}}}, "structure": {"cell": {"a": 7.315, "b": 10.228, "c": 7.479}, "sites": [["Ca", "4a", 0, 0, 0], ["Ca", "4c", 0.25, 0.25, 0.25], ["Sb", "4b", 0, 0, 0.5], ["Sb", "4d", 0.25, 0.25, 0.75], ["O", "4e", 0, 0.25, 0.8472], ["O", "8h", 0, 0.0938, 0.2713], ["O", "16j", 0.2086, 0.1182, 0.5634]], "relaxed_in": "r²SCAN", "starting_structure": "a calculated one from the Materials Project"}, "ground_state": {"method": "r²SCAN", "program": "dft", "energy_above_hull_meV_per_atom": 0, "magnetic_order": "none"}, "notes_on_the_results": {"notes": ["By Löwdin's projections, Sb1's p orbital along the axis of Vzz holds 0.60 electrons, and the two across it 0.58 each on average; Sb2's p orbital along the axis of Vzz holds 0.58 electrons, and the two across it 0.59 each on average. These counts move charge from anions to cations, so they compare only between sites with like neighbours, and to about 0.03 electron. So small an imbalance says little about the gradient.", "Where the asymmetry is near 1, Vzz's sign and axis say little.", "The remaining notes are on the crystal's structure and ground state.", "Only estimates put some other structures of this formula higher, so one may still be lower. They rest partly on a stored DFT result in the DFT code's r²SCAN+rVV10, shifted by a fit to the scale of the DFT code's r²SCAN, and partly on structures that a learned potential relaxed, and DFT didn't."]}, "run_times": {"this_property": ["r²SCAN single point with electric field gradients (22 atoms, 5×5×5 k-mesh): 10 s on 4 vCPUs (AMD EPYC).", "r²SCAN single point (22 atoms, 5×5×5 k-mesh): 15 s on 4 vCPUs (AMD EPYC).", "Together these used 1.7 vCPU-minutes."]}}